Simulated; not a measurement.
{"material": "amorphous Si₆₅Al₂₁Zr₁₄ oxynitride with 51% N", "nominal_atomic_percent": {"Al": 8.37, "N": 30.68, "O": 29.48, "Si": 25.9, "Zr": 5.58}, "how_its_cells_were_made": "The learned potential PET-MAD-S 1.6 cooled 6 melts of about 98 atoms (starting temperature 3700 to 4300 K) at 82 to 95 K/ps, with its pressure corrected to DFT's, to 45% of their starting temperature, and then to 300 K in a few ps. VASP, in r²SCAN+rVV10 without spin, then relaxed each glass's atoms and volume at 0 K. Springs kept the hot anions from pairing. So fast a quench leaves more disorder than a real glass has, and the composition may really crystallise or unmix.", "cell": "Number 2 of 6. One cell's values scatter about the glass's.", "atoms_in_the_cell": {"Al": 8, "N": 30, "O": 29, "Si": 26, "Zr": 5}, "structure": {"method": "A learned potential's quench, last relaxed in r²SCAN+rVV10 by our DFT code.", "cubic_cell_side_angstrom": 10.37, "positions_angstrom": {"Al": [[9.52, 9.43, 4.82], [9.2, 3.78, 5.4], [6.28, 3.02, 3.79], [1.11, 0.89, 2.24], [6.8, 9.43, 4.71], [1.48, 7.34, 5.04], [4.15, 9.63, 9.64], [3.53, 5.27, 10.07]], "N": [[3.97, 8.42, 8.2], [4.05, 10.27, 6.06], [4.18, 6.09, 3.74], [7.19, 3.35, 5.51], [6.72, 0.56, 5.89], [3.28, 8.64, 2.55], [0.88, 9.04, 4.71], [5.37, 9.29, 0.68], [0.01, 4.1, 6.91], [9.85, 1.69, 2.09], [7.22, 2.19, 2.39], [5.16, 2.43, 7.3], [3.53, 7.62, 5.49], [1.87, 6.02, 9.5], [4.81, 2.13, 4.53], [5.62, 4.07, 2.45], [3.68, 1.12, 9.49], [5.33, 5.33, 6.31], [7.38, 7.46, 1.72], [8.9, 5.87, 2.72], [6.22, 8.4, 6.44], [0.41, 4.51, 1.39], [0.15, 1.4, 8.04], [3.09, 3.63, 3.01], [6.08, 2.83, 9.98], [7.37, 4.74, 0.47], [9.49, 6.48, 0.02], [5.48, 8.97, 3.56], [2.12, 1.35, 3.72], [8.78, 6.72, 7.71]], "O": [[2.79, 4.88, 5.81], [3.47, 3.59, 0.19], [1.44, 9.67, 7.39], [8.87, 0.09, 9.09], [9.34, 2.79, 10.03], [7.91, 10.12, 1.29], [9.3, 1.95, 5.48], [3.78, 5.89, 1.28], [1.21, 7.07, 1.51], [6.74, 6.3, 4.3], [4.25, 0.9, 2.17], [9.01, 5.6, 5.54], [7.61, 8.34, 9.58], [1.83, 2.19, 6.2], [7.05, 4.44, 7.93], [2.58, 8.8, 10.3], [10.32, 8.57, 8.9], [10.25, 3.82, 3.94], [8.26, 8.16, 4.51], [9.19, 9.72, 6.66], [5.08, 5.39, 9.25], [5.87, 0.27, 8.74], [8.37, 0.07, 3.81], [0.92, 6.81, 6.67], [7.89, 1.87, 7.76], [1.44, 1.99, 0.65], [1.1, 5.96, 3.94], [0.93, 9.66, 1.71], [1.93, 3.18, 8.69]], "Si": [[7.79, 7.02, 3.34], [4.16, 4.92, 2.49], [7.84, 1.84, 6.09], [10.35, 2.86, 0.97], [9.1, 1.7, 8.86], [2.66, 2.39, 9.93], [0.02, 5.17, 2.98], [0.74, 5.95, 0.39], [8.24, 6.04, 1.12], [1.98, 8.49, 1.44], [9.98, 5.8, 6.89], [9.04, 7.51, 9.16], [4.19, 7.79, 3.73], [10.3, 10.04, 7.95], [5.17, 1.79, 8.96], [8.35, 0.94, 2.36], [7.01, 8.85, 0.78], [6.57, 3.33, 1.26], [0.97, 2.79, 7.48], [6.38, 4.48, 9.46], [3.66, 1.99, 3.26], [4.47, 8.68, 6.62], [5.06, 1.26, 5.96], [4.66, 9.66, 2.19], [4.02, 5.84, 5.41], [5.99, 3.85, 6.76]], "Zr": [[7.28, 9.77, 7.75], [2.04, 7.8, 8.45], [7.13, 6.46, 6.26], [1.85, 3.59, 4.63], [2.07, 0.17, 5.49]]}}, "density": {"method": "The volume that VASP's r²SCAN+rVV10 gave after the learned potential's quench.", "known_error": "It was 4% from the measured density (root mean square) in 45 oxide glasses and dense films.", "g_per_cm3": 3.4}, "thermal_conductivity": {"method": "Calculated by the harmonic theory of Allen and Feldman, in r²SCAN+rVV10 without spin, by our plane-wave PAW DFT code. That relaxed the cell's atoms again at its volume, to 0.003 eV/Å, and found its force constants by perturbation theory, at 500 eV and Γ. They were interpolated to 4×4×4 wavevectors, with the long-ranged forces of the Born charges. A mode's diffusivity sums its couplings to the others by the heat flux, and we gave that sum's delta function a Gaussian's standard deviation of 1.7 meV, which is four spacings of the lower half of the modes. The modes have Bose–Einstein statistics, and the structure is frozen at every temperature. Anharmonicity, the long free paths of sound waves, any electrons' heat and a film's interfaces are left out.", "known_error": "It usually reads low, and it failed its check on films. For about 55 bulk oxide glasses at room temperature, it gave a median 0.8 of the measured value, and 0.65 to 1.1 for eight in ten. About a quarter of those were measured as diffusivities, which we multiplied by our own heat capacities. For 19 oxide and nitride films the median was 0.8 too, but that range was 0.5 to 1.6, and it predicted the changes between one laboratory's films no better than assuming none. In–Zn and In–Ga–Zn oxides read 0.45 to 0.75, and no oxide of Hf or Zr could be checked. Other temperatures are nearly unchecked, and the cold values can be much lower still, as Si₃N₄'s was at 100 K.", "cautions": ["Some of these results are doubtful; see the notes after them."], "at_300_k_w_per_m_k": 1.13, "along_x_y_and_z_at_300_k_w_per_m_k": [1.03, 1.18, 1.17], "by_temperature_w_per_m_k": {"100 K": 0.443, "150 K": 0.686, "200 K": 0.875, "250 K": 1.02, "300 K": 1.13, "400 K": 1.27, "500 K": 1.36, "600 K": 1.42}, "notes_on_the_results": {"cautions": ["In this cell, halving or doubling the Gaussian changes the value at 100 K by 14%."]}}, "dielectric_response": {"method": "Perturbation theory in r²SCAN+rVV10 by our DFT code, on a shifted 2×2×2 mesh, with the ions' part from the harmonic modes at Γ. One soft mode can dominate that part in a cell.", "known_error": "These weren't themselves checked against measurements. In 356 oxide cells both constants were a median 2% above those of a method in VASP, whose static constant erred by about 25% against measured oxides. That one was 1.6 to 1.8 times too high for five of nine films with much La or Zr, and only 0.4 to 0.6 of the four highest measured constants, those of Nb₂O₅, SrTa₂O₆, LaLuO₃ and a bismuth borate.", "electronic_dielectric_constant": 3.76, "static_dielectric_constant": 9.11, "mean_born_charges_e": {"Al": 2.81, "N": -2.41, "O": -2.04, "Si": 3.32, "Zr": 4.55}}, "run_times": ["r²SCAN+rVV10 relaxation, perturbation theory with a field and Allen–Feldman sums in our DFT code (98 atoms): 363 s on 16 vCPUs (AMD EPYC)."]}